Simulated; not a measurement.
{"formula": "Cs8PaO6", "space_group": "R-3", "property": "one free layer's structure and bands, and the energy to peel it off the crystal", "method": {"name": "r²SCAN+rVV10", "program": "dft", "known_error": "In our tests its exfoliation energies lay within the wide scatter of measurements for three crystals and 35% under the one measurement for a fourth, and of gapless layers only graphene has been compared, whose work function it put 0.3 eV too low."}, "notes": ["The layer's values leave out spin–orbit coupling.", "The layer was relaxed with about 14 Å of vacuum between its images, keeping its symmetry, and wasn't tested for distortions or unstable vibrations. Its cell is converged to about 0.3% by its stress, with any steps made between relaxations in fixed cells.", "The space group and the ground state are the bulk crystal's, as are the sizes of the errors in the later notes, though their warnings about the method hold for the layer too.", "The remaining notes are on the crystal's structure and ground state.", "Few compounds of Pa have been made, so a missing competing phase is likelier than usual."], "caution": "Some of these results are doubtful; see the notes after them.", "values": {"exfoliation_energy_meV_per_Å2": 15.4, "exfoliation_energy_meV_per_atom": 46, "layer_band_gap_eV": 0.0, "layer_states_at_fermi_level_per_eV_per_atom": 0.25, "layer_work_function_eV": 2.44, "layer_magnetic_order": "none", "layer_thickness_between_outermost_nuclei_Å": 5.95, "layer_strain_when_freed_percent": 0.3, "layer_spacing_in_the_crystal_Å": 11.73, "shortest_contact_between_layers_Å": 6.24}, "structure": {"free_layer": {"layer_group_in_its_standard_setting": "p-31m", "cell": {"a": 7.18, "b": 7.18, "gamma": 120.0}, "columns": ["element", "x", "y", "height_Å"], "atoms": [["Cs", 0.0, 0.342, -2.974], ["Cs", 0.3421, 0.0, -2.974], ["Cs", 0.658, 0.658, -2.974], ["Cs", 0.3333, 0.6667, 0.0], ["Cs", 0.6667, 0.3333, 0.0], ["Cs", 0.0, 0.658, 2.974], ["Cs", 0.3421, 0.342, 2.974], ["Cs", 0.658, 0.0, 2.974], ["Pa", 0.0, 0.0, 0.0], ["O", 0.0, 0.7536, -1.341], ["O", 0.2464, 0.2464, -1.341], ["O", 0.7536, 0.0, -1.341], ["O", 0.0, 0.2464, 1.341], ["O", 0.2464, 0.0, 1.341], ["O", 0.7536, 0.7536, 1.341]], "relaxed_in": "r²SCAN+rVV10"}, "bulk_crystal": {"cell": {"a": 7.16, "c": 35.185}, "sites": [["Cs", "6c", 0, 0, 0.3333], ["Cs", "18f", 0, 0.3432, 0.9155], ["Pa", "3a", 0, 0, 0], ["O", "18f", 0.0002, 0.7531, 0.9619]], "relaxed_in": "r²SCAN+rVV10", "starting_structure": "a guess, made by putting other elements into another crystal's structure, and relaxing or resizing it with learned potentials"}}, "ground_state": {"method": "r²SCAN+rVV10", "program": "dft", "energy_above_hull_meV_per_atom": 0, "magnetic_order": "ferromagnetic", "kind_of_order_is_decided_in_this_method": false}, "notes_on_the_results": {"notes": ["Those differ slightly, which adds to the error of any difference between the runs, and can by itself fail a check.", "The crystal's moments died in the free layer, and its values are without them. A run can lose moments even where they would lower its energy, so the layer may still be magnetic.", "The shortest contact between the crystal's layers is Cs–Cs, which may be partly a chemical bond, unlike those in the van der Waals crystals of our tests.", "The remaining notes are on the crystal's structure and ground state.", "The magnetic order is undecided, since no order with opposed spins was tried. DFT often gives a metal weak moments that the real one lacks, so this one's may not be real.", "The ground state's Fermi level lies about 1.0 eV above a gap of about 0.4 eV, with 1 electron between them for every 15 atoms. r²SCAN puts the filled 5f levels of protactinium too high and the empty ones too low, which can close a gap, and then makes its magnetic order unreliable. Such salts are usually insulators, so the real crystal may well have a gap."]}, "run_times": {"this_property": ["r²SCAN+rVV10 single point, 5 runs (15 atoms, 384 k-points, spin-polarised): 66 s to 3.5 min each on 16 vCPUs (Intel Xeon), summing to 12 min.", "r²SCAN+rVV10 single point, 4 runs (15 atoms, 64 k-points, cell with vacuum): from 40 s to 76 s (spin-polarised) on 16 vCPUs (Intel Xeon), summing to 4.4 min.", "r²SCAN+rVV10 relaxation in a fixed cell, 3 runs (15 atoms, 64 k-points, cell with vacuum): from 56 s (2 steps) to 90 s (5 steps) on 16 vCPUs (Intel Xeon), summing to 3.7 min.", "r²SCAN+rVV10 single point with band energies (15 atoms, 64 k-points, bands at 46 k-points, cell with vacuum): 59 s on 16 vCPUs (Intel Xeon).", "Together these used 5.7 vCPU-hours."]}}